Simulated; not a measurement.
{"formula": "MnPa2SeS4", "space_group": "C2/m", "property": "band gap", "method": {"name": "HSE06, without phonons or spin–orbit coupling", "program": "dft", "known_error": "We have no test on such magnets, and in our tests on four magnetic dioxides of actinides HSE06 missed the measured gap by 0.3 eV on average."}, "notes": ["Whether the gap is direct is judged in the zone of the magnetic cell, which is twice as large as the crystal's primitive cell and folds its bands.", "HSE06 can hold up moments and open a false gap in a compound that is really a metal, as many with one d electron or a mixed valence are.", "HSE06 with spin–orbit coupling isn't set up here for magnets.", "Spin–orbit coupling, which is left out, splits a partly filled f shell, and may change this gap markedly.", "The remaining notes are on the crystal's structure and ground state.", "Few compounds of Pa have been made, so a missing competing phase is likelier than usual.", "A partly filled 5f shell has several states in r²SCAN, and a calculation can end in one that is up to 0.1 eV per atom above the lowest, with another gap and another ranking of the magnetic orders.", "r²SCAN puts the filled 5f levels of protactinium too high and the empty ones too low, which can close a gap.", "r²SCAN can give a metal moments that are too large, or that the real one lacks, and can choose the wrong order."], "caution": "Some of these results are doubtful; see the notes after them.", "structure": {"cell": {"a": 12.249, "b": 3.787, "c": 7.877, "beta": 112.26}, "sites": [["Mn", "2a", 0, 0, 0], ["Pa", "4i", 0.1798, 0, 0.7044], ["Se", "2d", 0, 0.5, 0.5], ["S", "4i", 0.1652, 0, 0.3174], ["S", "4i", 0.3711, 0, 0.0596]], "relaxed_in": "r²SCAN", "starting_structure": "a calculated one from the Alexandria database"}, "values": {"band_gap_eV": 0.42, "gap_type": "indirect", "least_direct_gap_eV": 0.71, "band_gap_with_spin_orbit_eV": null}, "ground_state": {"method": "r²SCAN", "program": "dft", "energy_above_hull_meV_per_atom": 37, "band_gap_eV": 0.0, "band_gap_with_spin_orbit_eV": 0.0, "magnetic_order": "antiferromagnetic"}, "notes_on_the_results": {"notes": ["HSE06's state is the lower of two that were found with the d or f orbitals filled differently, by 5 meV per atom.", "The remaining notes are on the crystal's structure and ground state.", "The ground state's moments on protactinium are the spins alone, without the orbital moments that spin–orbit coupling brings. The real moments on protactinium, and their order, may be quite different, or they may vanish.", "The ground state's bands, in r²SCAN, touch or overlap only slightly, and that functional can close a real gap.", "Spin–orbit coupling takes the ground state's density of states at the Fermi level from 0.09 to 0.14 per eV per atom."]}, "run_times": {"this_property": ["HSE06 single point with band energies (16 atoms, 64 k-points, bands at 4 k-points, spin-polarised): 32 min on 16 vCPUs (Intel Xeon).", "HSE06 single point with band energies, 2 runs (16 atoms, 64 k-points, spin-polarised): 37 min (bands at 7 k-points) and 48 min (bands at 4 k-points) on 32 vCPUs (Intel Xeon).", "PBEsol+U single point, 2 runs (16 atoms, 12 k-points, spin-polarised): 34 to 36 s each on 4 vCPUs (Intel Xeon).", "PBEsol+U search for the lowest filling of the orbitals (16 atoms, 12 k-points, spin-polarised, light settings): 3.2 min on 4 vCPUs (Intel Xeon).", "Together these used 54 vCPU-hours."]}}